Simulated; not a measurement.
{"formula": "Zn4TeSe3", "space_group": "P-43m", "property": "point defect", "of": {"defect": "F on Se's site"}, "method": {"name": "r²SCAN+rVV10 supercell at one k-point, searched from several starting structures in PBEsol, corrected for its size, and set against HSE06's band edges, with the energies of the states that are stable or nearly so from a larger supercell of 96 atoms", "program": "VASP 6.6.1, with our DFT code for the band edges and the permittivity, and pydefect 0.10.1 for the correction", "known_error": "Twenty donors' levels were 0.15 eV from measured ones on average, but the seven deeper than 0.1 eV were 0.4 off and the worst 1.4; formation energies were 0.5 eV off for Schottky and Frenkel pairs, nearly all in halides, and a like calculation of neutral oxygen vacancies was 0.8 eV off; those tests had no larger supercell."}, "notes": ["Charges from +1 to −1 were calculated, in a supercell of 48 atoms whose images lie 10.0 Å apart. There, at one mean-value k-point, away from Γ, VASP relaxed eight defect structures with PBEsol, and then, with r²SCAN+rVV10, the best at each charge that the defect held. A relaxation stops, often at its first step in the second functional, once it is predicted to gain under 4 meV more in the first or 8 meV in the second, and that gain is counted. One that runs out of steps may have up to 50 meV left. The size correction (after Kumagai and Oba) uses a static permittivity of 9.7.", "F₂ is taken as no richer than at 1000 K and 1 bar, and all else is at 0 K.", "Only the nearest neighbours are listed, so longer bonds may be left out.", "The remaining notes are on the crystal's structure and ground state.", "The gap in r²SCAN+rVV10 is typically 20 to 30% too narrow, by our tests.", "With spin–orbit coupling a gap in r²SCAN+rVV10 is usually too narrow, so it needn't be nearer the real one than the gap without."], "structure": {"cell": {"a": 5.754}, "sites": [["Zn", "4e", 0.2591, 0.2591, 0.2591], ["Te", "1a", 0, 0, 0], ["Se", "3c", 0, 0.5, 0.5]], "relaxed_in": "r²SCAN+rVV10", "starting_structure": "an ordered model of a disordered alloy, made by putting other elements into a structure from the Materials Project or the Crystallography Open Database and relaxing it with the learned potential PET-OMat"}, "values": {"host_band_gap_eV": 2.13, "stable_charges": [1, -1], "transition_levels": [{"charges": "+1/-1", "above_valence_band_eV": 1.46, "below_conduction_band_eV": 0.67}], "formation_energy_with_fermi_level_at_valence_band_top_eV": {"+1": 0.06, "0": 1.93, "-1": 2.98}, "formation_energy_with_fermi_level_in_mid_gap_eV": 1.12, "growth_for_these_energies": {"favours_the_defect": "most", "chemical_potentials_from_elements_at_0_K_eV": {"F": -3.93, "Se": -1.66}, "in_equilibrium_with": ["the phases into which the crystal would decompose, in its place", "elemental Zn", "solid ZnTe from the Materials Project", "solid ZnF₂ from the Materials Project"]}, "capture_of_a_carrier": {"charge_before": 0, "captures": "electron", "zero_phonon_line_eV": 1.08, "relaxation_energy_eV": 0.91, "mean_phonon_energy_meV": 17, "huang_rhys_factor": 53.0, "classical_barrier_to_nonradiative_capture_eV": 0.01, "emission_peak_if_radiative_eV": null, "emission_width_at_300_K_eV": null}}, "ground_state": {"method": "r²SCAN+rVV10", "program": "our DFT code", "energy_above_hull_meV_per_atom": 20, "magnetic_order": "none"}, "notes_on_the_results": {"notes": ["Aligned by the mean electrostatic potential, HSE06's valence-band top lies 0.30 eV below r²SCAN+rVV10's, and its conduction-band bottom 0.26 eV above r²SCAN+rVV10's, whose gap is 1.57 eV with the supercell's settings. These values leave out spin–orbit coupling, which narrows the ground state's gap by 0.17 eV. Unless it is said below, a deep level stays put while those edges move, so its depth changes by that edge's shift.", "With r²SCAN+rVV10, VASP also relaxed the states that are stable or nearly so in a larger supercell, of 96 atoms whose images lie 14.1 Å apart, and corrected them likewise. That changed their energies by +0.02 eV at +1, +0.02 eV at 0 and +0.01 eV at −1. The results include those changes, while the structures, the relaxation that follows a capture and any other state's energy are the first cell's. Counting from the valence-band top, the first cell alone gave (+1/−1) at 1.46 eV.", "The level (+1/−1) takes more than one electron at once (negative U), and there the charge 0 lies 0.41 eV higher.", "At a charge of +1, it has 2 Zn at 1.98 Å, where Se had 4 Zn at 2.46 Å (of which 2 Zn are now 3.66 Å away), and lies 0.9 Å off the site. At a charge of −1, it has 2 Zn at 1.97 Å, where Se had 4 Zn at 2.46 Å (of which 2 Zn are now 3.08 Å away), and lies 1.3 Å off the site, and 2 Zn atoms have moved 0.7 to 0.8 Å towards the defect's site.", "These energies put the crystal 20 meV per atom above its competing phases of other formulas, which is within the functional's error, so it is taken as level with them, which narrows the chemical potentials' range or fixes them.", "At a charge of 0 the defect can capture an electron from the conduction-band bottom, which frees 1.08 eV. The atoms then move, by 4.9 amu^½ Å in mass-weighted distance, and give 0.91 eV to phonons, so the emission peaks at 0.17 eV. Of that relaxation, 0.08 eV is the correction for the cell's size, mostly for the ions' polarisation beyond it. The motion and its forces are only those within the cell. By the forces that set off that motion, the phonons' mean energy is 17 meV, and so the Huang–Rhys factor is 53. That makes the band 0.30 eV wide at half its height in the cold, and 0.52 eV at 300 K. The two states' parabolas cross 0.01 eV up, which is the classical barrier to capture without light. Any error in HSE06's gap passes into these energies. This capture is at the level (0/−1), 1.05 eV above the valence-band top and 1.08 eV below the conduction-band bottom. That isn't among the levels above, since the state at a charge of 0 misses being stable by 0.41 eV where it comes nearest. In that state, with one unpaired electron and 48% of the atoms' spin on two Zn, it has 2 Zn at 1.99 Å, where Se had 4 Zn at 2.46 Å (of which 2 Zn are now 3.07 to 3.11 Å away), and lies 1.0 Å off the site. Stiff modes rule the phonons' mean energy, so the Huang–Rhys factor is a lower bound. By these energies so much of what the capture frees goes to phonons that it would hardly give light, so its peak and width are only for information. In our tests in GaN, this method's emission peaks were 0.15 to 0.9 eV too low."]}, "run_times": {"this_property": ["Our DFT code, r²SCAN single point, 2 runs (8 atoms): 8 s (54 k-points) and 8 s (256 k-points) on 4 vCPUs (AMD EPYC).", "Our DFT code, r²SCAN single point with band energies, 3 runs (8 atoms): from 7 s (54 k-points, bands at 3 k-points) to 10 s (54 k-points, bands at 36 k-points) on 4 vCPUs (AMD EPYC), summing to 25 s.", "Our DFT code, HSE06 single point (8 atoms, 54 k-points): 17 s on 16 vCPUs (AMD EPYC).", "Our DFT code, r²SCAN DFPT Γ-point phonons, permittivity and Born charges with their ground state (8 atoms, 5×5×5 k-mesh, 7×7×7 k-mesh for the density and further k-points of its own for the field's response): 40 s on 16 vCPUs (AMD EPYC).", "pydefect, finite-size charge corrections, 11 runs: 2 to 4 s each on 4 vCPUs (AMD EPYC), summing to 26 s.", "Its runs, timed or not, include those on the perfect crystal, and any on an element, but not those behind its hull of competing phases."]}}